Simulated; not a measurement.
{"material": "amorphous Nb₀.₉Zr₀.₁O₂.₄₅ on 4H-SiC", "family": "amorphous insulators on GaN and silicon carbide", "design": {"channel": "4H-SiC", "host": "Nb", "guest": "Zr", "share": 0.1, "nitrogen": 0}, "what": "one periodic stack of amorphous Nb₀.₉Zr₀.₁O₂.₄₅ and 4H-SiC(0001), with two interfaces", "formula": "Nb24Zr3C120H24O78Si120", "method": "Quenched from the melt with the learned potential PET-MAD, and partly relaxed in r²SCAN with the channel's inner planes held. The barriers use this stack's line-up, HSE06 edges for the channel, and dielectric-dependent PBE0 edges for the vibrating glass. The channel is two mirrored halves, whose backs are capped with hydrogen and face each other across a gap.", "check_against_measurements": {"summary": "Barriers for holes were compared with 18 photoemission values from three groups, mostly of simple oxides on GaN. A change of insulator within one group's values was 0.63 eV off, against 1.03 eV for predicting no change, but among the metal oxides alone it was hardly better than predicting no change. Barriers for electrons failed the same check (1.6 eV off, no better than no change), and oxynitrides, the interface's own dipole and the other properties are unchecked.", "properties": {"barrier for holes": {"bar": "missed, with an error in a change of 0.63 eV, where 0.5 was allowed and predicting no change gives 1.03", "least_change_taken_as_resolved": "0.65 eV"}}, "failed": {"barrier for electrons": "an error in a change of 1.63 eV, against a bar of 0.50 and 1.60 for predicting no change"}}, "known_limit": "Against 12 measured cases on GaN and SiC, ten of this method's conduction edges were within about 0.8 eV, as often high as low. MgO's was about 3 eV too low, and that of an oxide of Al and Ti 1.5 eV too high. So a change in the barrier for electrons between insulators was no better than predicting none.", "caveats": ["By our own rule, a cell is partly crystallised if its cations' strongest Bragg peak is over half a perfect crystal's. Glassy ones have 0.15 to 0.4 of it, and some lie between.", "The hybrid's gaps of these glasses can miss those of real films by about 2 eV either way. Silica's is 9.9 eV against a measured 8.9 (Afanas'ev and Stesmans, 2000), and MgO's barriers on GaN are 2.3 eV for holes and 0.1 for electrons, against a measured 1.2 and 2.8 (Supardan and colleagues, 2019)."], "quench_ps": 13.8, "partly_crystallised": false, "strongest_bragg_peak_of_the_cations": 0.23, "barriers_ev": {"electrons": 0.15, "holes": 2.092}, "r2scan_gap_at_one_k_point_ev": 1.91, "largest_force_left_ev_angstrom": 0.123, "structure_from_learned_potential": {"lattice_angstrom": [[9.228, 5.328, 0.0], [-9.228, 5.328, 0.0], [0.0, 0.0, 45.896]], "sites_fractional": [["Si", 0.0047, 0.5038, 0.5984], ["Si", 0.1685, 0.835, 0.5979], ["Si", 0.9933, 0.9976, 0.5991], ["Si", 0.1679, 0.3381, 0.5961], ["Si", 0.333, 0.6699, 0.5959], ["Si", 0.3311, 0.1669, 0.5968], ["Si", 0.4974, 0.503, 0.5949], ["Si", 0.6631, 0.8354, 0.5943], ["Si", 0.4985, 0.0024, 0.597], ["Si", 0.6621, 0.3401, 0.6006], ["Si", 0.8286, 0.6696, 0.5994], ["Si", 0.8375, 0.1718, 0.5983], ["C", 0.1658, 0.6694, 0.5831], ["C", 0.3319, 0.0013, 0.5829], ["C", 0.1628, 0.1658, 0.5847], ["C", 0.332, 0.5034, 0.5822], ["C", 0.4977, 0.8367, 0.5824], ["C", 0.4972, 0.3338, 0.5833], ["C", 0.6662, 0.6689, 0.5822], ["C", 0.8329, 0.0038, 0.5833], ["C", 0.6679, 0.1724, 0.5859], ["C", 0.8335, 0.503, 0.5862], ["C", 0.9992, 0.834, 0.5852], ["C", 0.0003, 0.337, 0.5831], ["Si", 0.166, 0.667, 0.5423], ["Si", 0.3328, 0.9999, 0.5422], ["Si", 0.1655, 0.1658, 0.5428], ["Si", 0.3329, 0.5006, 0.5417], ["Si", 0.4993, 0.834, 0.5418], ["Si", 0.4998, 0.3329, 0.5424], ["Si", 0.6672, 0.6669, 0.5418], ["Si", 0.8339, 0.0013, 0.5423], ["Si", 0.6672, 0.1684, 0.5434], ["Si", 0.8333, 0.5005, 0.5436], ["Si", 0.9997, 0.8332, 0.5432], ["Si", 0.9997, 0.3341, 0.5423], ["C", 0.1667, 0.5, 0.5286], ["C", 0.3333, 0.8333, 0.5286], ["C", 0.1667, 1.0, 0.5286], ["C", 0.3333, 0.3333, 0.5286], ["C", 0.5, 0.6667, 0.5286], ["C", 0.5, 0.1667, 0.5286], ["C", 0.6667, 0.5, 0.5286], ["C", 0.8333, 0.8333, 0.5286], ["C", 0.6667, 1.0, 0.5286], ["C", 0.8333, 0.3333, 0.5286], ["C", 0.0, 0.6667, 0.5286], ["C", 0.0, 0.1667, 0.5286], ["Si", 0.1667, 0.5, 0.4874], ["Si", 0.3333, 0.8333, 0.4874], ["Si", 0.1667, 1.0, 0.4874], ["Si", 0.3333, 0.3333, 0.4874], ["Si", 0.5, 0.6667, 0.4874], ["Si", 0.5, 0.1667, 0.4874], ["Si", 0.6667, 0.5, 0.4874], ["Si", 0.8333, 0.8333, 0.4874], ["Si", 0.6667, 1.0, 0.4874], ["Si", 0.8333, 0.3333, 0.4874], ["Si", 0.0, 0.6667, 0.4874], ["Si", 0.0, 0.1667, 0.4874], ["C", 0.1667, 0.6667, 0.4736], ["C", 0.3333, 0.0, 0.4736], ["C", 0.1667, 0.1667, 0.4736], ["C", 0.3333, 0.5, 0.4736], ["C", 0.5, 0.8333, 0.4736], ["C", 0.5, 0.3333, 0.4736], ["C", 0.6667, 0.6667, 0.4736], ["C", 0.8333, 0.0, 0.4736], ["C", 0.6667, 0.1667, 0.4736], ["C", 0.8333, 0.5, 0.4736], ["C", 0.0, 0.8333, 0.4736], ["C", 0.0, 0.3333, 0.4736], ["Si", 0.1667, 0.6667, 0.4325], ["Si", 0.3333, 0.0, 0.4325], ["Si", 0.1667, 0.1667, 0.4325], ["Si", 0.3333, 0.5, 0.4325], ["Si", 0.5, 0.8333, 0.4325], ["Si", 0.5, 0.3333, 0.4325], ["Si", 0.6667, 0.6667, 0.4325], ["Si", 0.8333, 0.0, 0.4325], ["Si", 0.6667, 0.1667, 0.4325], ["Si", 0.8333, 0.5, 0.4325], ["Si", 0.0, 0.8333, 0.4325], ["Si", 0.0, 0.3333, 0.4325], ["C", 1.0, 0.5, 0.4189], ["C", 0.1667, 0.8333, 0.4189], ["C", 0.0, 0.0, 0.4189], ["C", 0.1667, 0.3333, 0.4189], ["C", 0.3333, 0.6667, 0.4189], ["C", 0.3333, 0.1667, 0.4189], ["C", 0.5, 0.5, 0.4189], ["C", 0.6667, 0.8333, 0.4189], ["C", 0.5, 1.0, 0.4189], ["C", 0.6667, 0.3333, 0.4189], ["C", 0.8333, 0.6667, 0.4189], ["C", 0.8333, 0.1667, 0.4189], ["Si", 1.0, 0.5, 0.3777], ["Si", 0.1667, 0.8333, 0.3777], ["Si", 0.0, 0.0, 0.3777], ["Si", 0.1667, 0.3333, 0.3777], ["Si", 0.3333, 0.6667, 0.3777], ["Si", 0.3333, 0.1667, 0.3777], ["Si", 0.5, 0.5, 0.3777], ["Si", 0.6667, 0.8333, 0.3777], ["Si", 0.5, 1.0, 0.3777], ["Si", 0.6667, 0.3333, 0.3777], ["Si", 0.8333, 0.6667, 0.3777], ["Si", 0.8333, 0.1667, 0.3777], ["C", 0.1667, 0.6667, 0.3639], ["C", 0.3333, 0.0, 0.3639], ["C", 0.1667, 0.1667, 0.3639], ["C", 0.3333, 0.5, 0.3639], ["C", 0.5, 0.8333, 0.3639], ["C", 0.5, 0.3333, 0.3639], ["C", 0.6667, 0.6667, 0.3639], ["C", 0.8333, 0.0, 0.3639], ["C", 0.6667, 0.1667, 0.3639], ["C", 0.8333, 0.5, 0.3639], ["C", 0.0, 0.8333, 0.3639], ["C", 0.0, 0.3333, 0.3639], ["H", 0.1667, 0.6667, 0.3406], ["H", 0.3333, 0.0, 0.3406], ["H", 0.1667, 0.1667, 0.3406], ["H", 0.3333, 0.5, 0.3406], ["H", 0.5, 0.8333, 0.3406], ["H", 0.5, 0.3333, 0.3406], ["H", 0.6667, 0.6667, 0.3406], ["H", 0.8333, 0.0, 0.3406], ["H", 0.6667, 0.1667, 0.3406], ["H", 0.8333, 0.5, 0.3406], ["H", 0.0, 0.8333, 0.3406], ["H", 0.0, 0.3333, 0.3406], ["Si", 0.0005, 0.5008, 0.001], ["Si", 0.1641, 0.8297, 0.999], ["Si", 0.9992, 0.002, 0.9982], ["Si", 0.1677, 0.3382, 0.0005], ["Si", 0.3374, 0.6708, 0.9991], ["Si", 0.3325, 0.1671, 0.0077], ["Si", 0.5018, 0.5031, 0.9995], ["Si", 0.6655, 0.8315, 0.9994], ["Si", 0.5019, 0.0004, 0.9997], ["Si", 0.6685, 0.3349, 0.0001], ["Si", 0.8324, 0.6631, 0.9995], ["Si", 0.8382, 0.1684, 0.9986], ["C", 0.1692, 0.6681, 0.0137], ["C", 0.3318, 0.9986, 0.0133], ["C", 0.1663, 0.1684, 0.0139], ["C", 0.3359, 0.5031, 0.0132], ["C", 0.5013, 0.8352, 0.0141], ["C", 0.5003, 0.3347, 0.0138], ["C", 0.6678, 0.666, 0.0138], ["C", 0.8332, 0.9999, 0.013], ["C", 0.6691, 0.1678, 0.0124], ["C", 0.8333, 0.4992, 0.0146], ["C", 0.9998, 0.8341, 0.0122], ["C", 0.0005, 0.3343, 0.0142], ["Si", 0.1672, 0.6668, 0.0547], ["Si", 0.3327, 0.9986, 0.0554], ["Si", 0.1657, 0.1668, 0.0555], ["Si", 0.334, 0.5014, 0.0545], ["Si", 0.5005, 0.8336, 0.0547], ["Si", 0.5007, 0.3346, 0.0556], ["Si", 0.667, 0.6669, 0.0546], ["Si", 0.8329, 0.9996, 0.0542], ["Si", 0.6681, 0.1668, 0.0542], ["Si", 0.8335, 0.4998, 0.0551], ["Si", 0.9993, 0.8331, 0.054], ["Si", 0.9997, 0.3335, 0.0549], ["C", 0.1667, 0.5, 0.0685], ["C", 0.3333, 0.8333, 0.0685], ["C", 0.1667, 1.0, 0.0685], ["C", 0.3333, 0.3333, 0.0685], ["C", 0.5, 0.6667, 0.0685], ["C", 0.5, 0.1667, 0.0685], ["C", 0.6667, 0.5, 0.0685], ["C", 0.8333, 0.8333, 0.0685], ["C", 0.6667, 1.0, 0.0685], ["C", 0.8333, 0.3333, 0.0685], ["C", 0.0, 0.6667, 0.0685], ["C", 0.0, 0.1667, 0.0685], ["Si", 0.1667, 0.5, 0.1097], ["Si", 0.3333, 0.8333, 0.1097], ["Si", 0.1667, 1.0, 0.1097], ["Si", 0.3333, 0.3333, 0.1097], ["Si", 0.5, 0.6667, 0.1097], ["Si", 0.5, 0.1667, 0.1097], ["Si", 0.6667, 0.5, 0.1097], ["Si", 0.8333, 0.8333, 0.1097], ["Si", 0.6667, 1.0, 0.1097], ["Si", 0.8333, 0.3333, 0.1097], ["Si", 0.0, 0.6667, 0.1097], ["Si", 0.0, 0.1667, 0.1097], ["C", 0.1667, 0.6667, 0.1235], ["C", 0.3333, 0.0, 0.1235], ["C", 0.1667, 0.1667, 0.1235], ["C", 0.3333, 0.5, 0.1235], ["C", 0.5, 0.8333, 0.1235], ["C", 0.5, 0.3333, 0.1235], ["C", 0.6667, 0.6667, 0.1235], ["C", 0.8333, 0.0, 0.1235], ["C", 0.6667, 0.1667, 0.1235], ["C", 0.8333, 0.5, 0.1235], ["C", 0.0, 0.8333, 0.1235], ["C", 0.0, 0.3333, 0.1235], ["Si", 0.1667, 0.6667, 0.1646], ["Si", 0.3333, 0.0, 0.1646], ["Si", 0.1667, 0.1667, 0.1646], ["Si", 0.3333, 0.5, 0.1646], ["Si", 0.5, 0.8333, 0.1646], ["Si", 0.5, 0.3333, 0.1646], ["Si", 0.6667, 0.6667, 0.1646], ["Si", 0.8333, 0.0, 0.1646], ["Si", 0.6667, 0.1667, 0.1646], ["Si", 0.8333, 0.5, 0.1646], ["Si", 0.0, 0.8333, 0.1646], ["Si", 0.0, 0.3333, 0.1646], ["C", 1.0, 0.5, 0.1782], ["C", 0.1667, 0.8333, 0.1782], ["C", 0.0, 0.0, 0.1782], ["C", 0.1667, 0.3333, 0.1782], ["C", 0.3333, 0.6667, 0.1782], ["C", 0.3333, 0.1667, 0.1782], ["C", 0.5, 0.5, 0.1782], ["C", 0.6667, 0.8333, 0.1782], ["C", 0.5, 1.0, 0.1782], ["C", 0.6667, 0.3333, 0.1782], ["C", 0.8333, 0.6667, 0.1782], ["C", 0.8333, 0.1667, 0.1782], ["Si", 1.0, 0.5, 0.2194], ["Si", 0.1667, 0.8333, 0.2194], ["Si", 0.0, 0.0, 0.2194], ["Si", 0.1667, 0.3333, 0.2194], ["Si", 0.3333, 0.6667, 0.2194], ["Si", 0.3333, 0.1667, 0.2194], ["Si", 0.5, 0.5, 0.2194], ["Si", 0.6667, 0.8333, 0.2194], ["Si", 0.5, 1.0, 0.2194], ["Si", 0.6667, 0.3333, 0.2194], ["Si", 0.8333, 0.6667, 0.2194], ["Si", 0.8333, 0.1667, 0.2194], ["C", 0.1667, 0.6667, 0.2332], ["C", 0.3333, 0.0, 0.2332], ["C", 0.1667, 0.1667, 0.2332], ["C", 0.3333, 0.5, 0.2332], ["C", 0.5, 0.8333, 0.2332], ["C", 0.5, 0.3333, 0.2332], ["C", 0.6667, 0.6667, 0.2332], ["C", 0.8333, 0.0, 0.2332], ["C", 0.6667, 0.1667, 0.2332], ["C", 0.8333, 0.5, 0.2332], ["C", 0.0, 0.8333, 0.2332], ["C", 0.0, 0.3333, 0.2332], ["H", 0.1667, 0.6667, 0.2565], ["H", 0.3333, 0.0, 0.2565], ["H", 0.1667, 0.1667, 0.2565], ["H", 0.3333, 0.5, 0.2565], ["H", 0.5, 0.8333, 0.2565], ["H", 0.5, 0.3333, 0.2565], ["H", 0.6667, 0.6667, 0.2565], ["H", 0.8333, 0.0, 0.2565], ["H", 0.6667, 0.1667, 0.2565], ["H", 0.8333, 0.5, 0.2565], ["H", 0.0, 0.8333, 0.2565], ["H", 0.0, 0.3333, 0.2565], ["O", 0.0935, 0.2637, 0.8052], ["Nb", 0.1996, 0.6618, 0.6618], ["O", 0.4308, 0.1025, 0.7479], ["O", 0.3555, 0.0235, 0.9108], ["O", 0.1694, 0.3439, 0.6314], ["O", 0.4094, 0.7066, 0.7978], ["O", 0.4222, 0.4349, 0.7955], ["Nb", 0.7866, 0.8409, 0.6579], ["O", 0.2129, 0.5162, 0.6822], ["O", 0.6506, 0.3508, 0.7789], ["O", 0.8052, 0.6773, 0.6347], ["O", 0.417, 0.3767, 0.6825], ["O", 0.9765, 0.4963, 0.7514], ["O", 0.1277, 0.0069, 0.8824], ["Nb", 0.3496, 0.0195, 0.6578], ["O", 0.3478, 0.5339, 0.912], ["O", 0.4307, 0.3687, 0.7378], ["Zr", 0.2659, 0.2695, 0.8236], ["Nb", 0.804, 0.3252, 0.7643], ["O", 0.635, 0.6647, 0.6765], ["O", 0.1577, 0.3322, 0.9657], ["O", 0.6519, 0.6423, 0.9174], ["Nb", 0.195, 0.4729, 0.884], ["O", 0.9607, 0.9737, 0.6346], ["O", 0.9263, 0.376, 0.6853], ["Nb", 0.846, 0.8042, 0.8129], ["O", 0.8634, 0.1777, 0.9633], ["O", 0.881, 0.8565, 0.6991], ["O", 0.1242, 0.2909, 0.7421], ["O", 0.8306, 0.6418, 0.9644], ["O", 0.1876, 0.8363, 0.6343], ["O", 0.1657, 0.8171, 0.9633], ["O", 0.2054, 0.9816, 0.6897], ["O", 0.2117, 0.8188, 0.7356], ["O", 0.9493, 0.7181, 0.7958], ["Nb", 0.4419, 0.2657, 0.7678], ["O", 0.5451, 0.9203, 0.7294], ["O", 0.6602, 0.6885, 0.8036], ["O", 0.7499, 0.2898, 0.7272], ["O", 0.9036, 0.0331, 0.9095], ["Nb", 0.286, 0.9972, 0.8209], ["O", 0.8504, 0.8173, 0.8547], ["O", 0.3637, 0.2241, 0.8601], ["O", 0.0931, 0.2345, 0.6864], ["Nb", 0.942, 0.8995, 0.8915], ["Nb", 0.9999, 0.6372, 0.9354], ["O", 0.4318, 0.1781, 0.8108], ["Zr", 0.3497, 0.8643, 0.9338], ["Nb", 0.049, 0.8722, 0.7164], ["O", 0.641, 0.7361, 0.7477], ["Nb", 0.4032, 0.9619, 0.7197], ["O", 0.1305, 0.6043, 0.7976], ["O", 0.8608, 0.2047, 0.7797], ["O", 0.4817, 0.9941, 0.965], ["O", 0.6586, 0.8373, 0.6296], ["Nb", 0.0819, 0.7021, 0.7706], ["O", 0.3527, 0.6828, 0.9635], ["O", 0.1134, 0.5578, 0.8575], ["Nb", 0.2722, 0.6789, 0.8322], ["O", 0.0121, 0.0317, 0.9638], ["O", 0.2381, 0.883, 0.7886], ["O", 0.0014, 0.513, 0.9657], ["O", 0.166, 0.6763, 0.9152], ["O", 0.1383, 0.0302, 0.8276], ["O", 0.0344, 0.5104, 0.6341], ["O", 0.654, 0.3462, 0.9653], ["O", 0.2396, 0.177, 0.7792], ["O", 0.3285, 0.1493, 0.6328], ["O", 0.0451, 0.3457, 0.9105], ["O", 0.4842, 0.0038, 0.6325], ["Nb", 0.6551, 0.476, 0.9351], ["O", 0.8974, 0.9703, 0.7938], ["O", 0.5008, 0.8275, 0.9153], ["O", 0.1976, 0.3378, 0.8605], ["O", 0.8262, 0.4963, 0.9172], ["O", 0.8555, 0.0453, 0.7396], ["Zr", 0.2781, 0.3981, 0.7119], ["O", 0.3278, 0.6753, 0.6313], ["Nb", 0.4778, 0.6152, 0.7744], ["O", 0.9386, 0.6863, 0.7366], ["O", 0.3362, 0.8327, 0.6812], ["O", 0.4925, 0.504, 0.6297], ["O", 0.3729, 0.6255, 0.8555], ["O", 0.3528, 0.5646, 0.7425], ["O", 0.8669, 0.1867, 0.634], ["Nb", 0.891, 0.5018, 0.7079], ["O", 0.7249, 0.9504, 0.6812], ["O", 0.7286, 0.4871, 0.693], ["O", 0.9679, 0.7843, 0.9178], ["O", 0.6479, 0.8111, 0.9646], ["Nb", 0.0245, 0.3099, 0.6601], ["O", 0.0655, 0.9927, 0.7448], ["O", 0.2025, 0.2086, 0.9216], ["O", 0.3163, 0.8657, 0.8454], ["Nb", 0.7166, 0.8957, 0.7214], ["O", 0.4832, 0.1043, 0.6887], ["Nb", 0.5102, 0.6804, 0.934], ["O", 0.0414, 0.6619, 0.6862], ["Nb", 0.5863, 0.4774, 0.6625], ["O", 0.6434, 0.3598, 0.6355], ["O", 0.5082, 0.3316, 0.9139], ["Nb", 0.0301, 0.1547, 0.7706], ["O", 0.5116, 0.5066, 0.9638], ["Nb", 0.0198, 0.1938, 0.9376], ["Nb", 0.3239, 0.1731, 0.8987]]}, "structure_after_r2scan": {"lattice_angstrom": [[9.228, 5.328, 0.0], [-9.228, 5.328, 0.0], [0.0, 0.0, 45.896]], "sites_fractional": [["Si", 0.0065, 0.5017, 0.5981], ["Si", 0.1704, 0.833, 0.5977], ["Si", 0.9961, 0.9964, 0.5982], ["Si", 0.1693, 0.3358, 0.5959], ["Si", 0.3349, 0.6682, 0.5956], ["Si", 0.333, 0.1651, 0.5967], ["Si", 0.4988, 0.5008, 0.5956], ["Si", 0.6655, 0.8333, 0.5947], ["Si", 0.5007, 0.0009, 0.5966], ["Si", 0.6643, 0.3386, 0.6004], ["Si", 0.8313, 0.6677, 0.5987], ["Si", 0.8388, 0.1695, 0.5981], ["C", 0.1676, 0.6677, 0.583], ["C", 0.3336, 0.9998, 0.5829], ["C", 0.1651, 0.1646, 0.5845], ["C", 0.3341, 0.5016, 0.5825], ["C", 0.5004, 0.8352, 0.5827], ["C", 0.4989, 0.3326, 0.5835], ["C", 0.6672, 0.6666, 0.5825], ["C", 0.8341, 0.0017, 0.5832], ["C", 0.6697, 0.1712, 0.5859], ["C", 0.8355, 0.5013, 0.586], ["C", 0.0015, 0.8326, 0.5849], ["C", 0.0017, 0.335, 0.5831], ["Si", 0.1663, 0.6667, 0.5422], ["Si", 0.333, 0.9996, 0.5421], ["Si", 0.1659, 0.1657, 0.5426], ["Si", 0.3333, 0.5003, 0.5418], ["Si", 0.4998, 0.8337, 0.5418], ["Si", 0.5, 0.3328, 0.5425], ["Si", 0.667, 0.6664, 0.542], ["Si", 0.8339, 0.0007, 0.5423], ["Si", 0.6675, 0.1681, 0.5433], ["Si", 0.8337, 0.5001, 0.5435], ["Si", 0.0002, 0.8329, 0.543], ["Si", 0.9999, 0.3337, 0.5423], ["C", 0.1667, 0.5, 0.5286], ["C", 0.3333, 0.8333, 0.5286], ["C", 0.1667, 1.0, 0.5286], ["C", 0.3333, 0.3333, 0.5286], ["C", 0.5, 0.6667, 0.5286], ["C", 0.5, 0.1667, 0.5286], ["C", 0.6667, 0.5, 0.5286], ["C", 0.8333, 0.8333, 0.5286], ["C", 0.6667, 1.0, 0.5286], ["C", 0.8333, 0.3333, 0.5286], ["C", 0.0, 0.6667, 0.5286], ["C", 0.0, 0.1667, 0.5286], ["Si", 0.1667, 0.5, 0.4874], ["Si", 0.3333, 0.8333, 0.4874], ["Si", 0.1667, 1.0, 0.4874], ["Si", 0.3333, 0.3333, 0.4874], ["Si", 0.5, 0.6667, 0.4874], ["Si", 0.5, 0.1667, 0.4874], ["Si", 0.6667, 0.5, 0.4874], ["Si", 0.8333, 0.8333, 0.4874], ["Si", 0.6667, 1.0, 0.4874], ["Si", 0.8333, 0.3333, 0.4874], ["Si", 0.0, 0.6667, 0.4874], ["Si", 0.0, 0.1667, 0.4874], ["C", 0.1667, 0.6667, 0.4736], ["C", 0.3333, 0.0, 0.4736], ["C", 0.1667, 0.1667, 0.4736], ["C", 0.3333, 0.5, 0.4736], ["C", 0.5, 0.8333, 0.4736], ["C", 0.5, 0.3333, 0.4736], ["C", 0.6667, 0.6667, 0.4736], ["C", 0.8333, 0.0, 0.4736], ["C", 0.6667, 0.1667, 0.4736], ["C", 0.8333, 0.5, 0.4736], ["C", 0.0, 0.8333, 0.4736], ["C", 0.0, 0.3333, 0.4736], ["Si", 0.1667, 0.6667, 0.4325], ["Si", 0.3333, 0.0, 0.4325], ["Si", 0.1667, 0.1667, 0.4325], ["Si", 0.3333, 0.5, 0.4325], ["Si", 0.5, 0.8333, 0.4325], ["Si", 0.5, 0.3333, 0.4325], ["Si", 0.6667, 0.6667, 0.4325], ["Si", 0.8333, 0.0, 0.4325], ["Si", 0.6667, 0.1667, 0.4325], ["Si", 0.8333, 0.5, 0.4325], ["Si", 0.0, 0.8333, 0.4325], ["Si", 0.0, 0.3333, 0.4325], ["C", 1.0, 0.5, 0.4189], ["C", 0.1667, 0.8333, 0.4189], ["C", 0.0, 0.0, 0.4189], ["C", 0.1667, 0.3333, 0.4189], ["C", 0.3333, 0.6667, 0.4189], ["C", 0.3333, 0.1667, 0.4189], ["C", 0.5, 0.5, 0.4189], ["C", 0.6667, 0.8333, 0.4189], ["C", 0.5, 1.0, 0.4189], ["C", 0.6667, 0.3333, 0.4189], ["C", 0.8333, 0.6667, 0.4189], ["C", 0.8333, 0.1667, 0.4189], ["Si", 1.0, 0.5, 0.3777], ["Si", 0.1667, 0.8333, 0.3777], ["Si", 0.0, 0.0, 0.3777], ["Si", 0.1667, 0.3333, 0.3777], ["Si", 0.3333, 0.6667, 0.3777], ["Si", 0.3333, 0.1667, 0.3777], ["Si", 0.5, 0.5, 0.3777], ["Si", 0.6667, 0.8333, 0.3777], ["Si", 0.5, 1.0, 0.3777], ["Si", 0.6667, 0.3333, 0.3777], ["Si", 0.8333, 0.6667, 0.3777], ["Si", 0.8333, 0.1667, 0.3777], ["C", 0.1667, 0.6667, 0.3639], ["C", 0.3333, 0.0, 0.3639], ["C", 0.1667, 0.1667, 0.3639], ["C", 0.3333, 0.5, 0.3639], ["C", 0.5, 0.8333, 0.3639], ["C", 0.5, 0.3333, 0.3639], ["C", 0.6667, 0.6667, 0.3639], ["C", 0.8333, 0.0, 0.3639], ["C", 0.6667, 0.1667, 0.3639], ["C", 0.8333, 0.5, 0.3639], ["C", 0.0, 0.8333, 0.3639], ["C", 0.0, 0.3333, 0.3639], ["H", 0.1667, 0.6667, 0.3406], ["H", 0.3333, 0.0, 0.3406], ["H", 0.1667, 0.1667, 0.3406], ["H", 0.3333, 0.5, 0.3406], ["H", 0.5, 0.8333, 0.3406], ["H", 0.5, 0.3333, 0.3406], ["H", 0.6667, 0.6667, 0.3406], ["H", 0.8333, 0.0, 0.3406], ["H", 0.6667, 0.1667, 0.3406], ["H", 0.8333, 0.5, 0.3406], ["H", 0.0, 0.8333, 0.3406], ["H", 0.0, 0.3333, 0.3406], ["Si", 0.9985, 0.4988, 0.0006], ["Si", 0.1619, 0.8281, 0.9993], ["Si", 0.9977, 0.9988, 0.9988], ["Si", 0.1656, 0.3352, 0.9997], ["Si", 0.3353, 0.6688, 0.9992], ["Si", 0.331, 0.1654, 0.0073], ["Si", 0.4999, 0.5011, 0.9994], ["Si", 0.6644, 0.8305, 0.9998], ["Si", 0.4997, 0.9987, 0.9995], ["Si", 0.6659, 0.3329, 0.9997], ["Si", 0.8307, 0.6617, 0.9992], ["Si", 0.8367, 0.1663, 0.9983], ["C", 0.1674, 0.666, 0.0135], ["C", 0.3303, 0.9973, 0.0133], ["C", 0.1648, 0.1665, 0.0138], ["C", 0.3336, 0.5007, 0.0128], ["C", 0.4999, 0.8339, 0.014], ["C", 0.4988, 0.3333, 0.0137], ["C", 0.6663, 0.6646, 0.0136], ["C", 0.8318, 0.9983, 0.013], ["C", 0.6677, 0.1663, 0.0119], ["C", 0.8314, 0.4974, 0.0142], ["C", 0.9979, 0.8318, 0.0125], ["C", 0.9993, 0.3329, 0.0137], ["Si", 0.1668, 0.6663, 0.0545], ["Si", 0.3324, 0.9986, 0.0554], ["Si", 0.1657, 0.1666, 0.0555], ["Si", 0.3334, 0.5008, 0.0543], ["Si", 0.5003, 0.8334, 0.0546], ["Si", 0.5003, 0.3342, 0.0555], ["Si", 0.6667, 0.6665, 0.0545], ["Si", 0.8325, 0.9993, 0.0542], ["Si", 0.6679, 0.1666, 0.054], ["Si", 0.833, 0.4993, 0.0548], ["Si", 0.9989, 0.8325, 0.0541], ["Si", 0.9996, 0.3334, 0.0546], ["C", 0.1667, 0.5, 0.0685], ["C", 0.3333, 0.8333, 0.0685], ["C", 0.1667, 1.0, 0.0685], ["C", 0.3333, 0.3333, 0.0685], ["C", 0.5, 0.6667, 0.0685], ["C", 0.5, 0.1667, 0.0685], ["C", 0.6667, 0.5, 0.0685], ["C", 0.8333, 0.8333, 0.0685], ["C", 0.6667, 1.0, 0.0685], ["C", 0.8333, 0.3333, 0.0685], ["C", 0.0, 0.6667, 0.0685], ["C", 0.0, 0.1667, 0.0685], ["Si", 0.1667, 0.5, 0.1097], ["Si", 0.3333, 0.8333, 0.1097], ["Si", 0.1667, 1.0, 0.1097], ["Si", 0.3333, 0.3333, 0.1097], ["Si", 0.5, 0.6667, 0.1097], ["Si", 0.5, 0.1667, 0.1097], ["Si", 0.6667, 0.5, 0.1097], ["Si", 0.8333, 0.8333, 0.1097], ["Si", 0.6667, 1.0, 0.1097], ["Si", 0.8333, 0.3333, 0.1097], ["Si", 0.0, 0.6667, 0.1097], ["Si", 0.0, 0.1667, 0.1097], ["C", 0.1667, 0.6667, 0.1235], ["C", 0.3333, 0.0, 0.1235], ["C", 0.1667, 0.1667, 0.1235], ["C", 0.3333, 0.5, 0.1235], ["C", 0.5, 0.8333, 0.1235], ["C", 0.5, 0.3333, 0.1235], ["C", 0.6667, 0.6667, 0.1235], ["C", 0.8333, 0.0, 0.1235], ["C", 0.6667, 0.1667, 0.1235], ["C", 0.8333, 0.5, 0.1235], ["C", 0.0, 0.8333, 0.1235], ["C", 0.0, 0.3333, 0.1235], ["Si", 0.1667, 0.6667, 0.1646], ["Si", 0.3333, 0.0, 0.1646], ["Si", 0.1667, 0.1667, 0.1646], ["Si", 0.3333, 0.5, 0.1646], ["Si", 0.5, 0.8333, 0.1646], ["Si", 0.5, 0.3333, 0.1646], ["Si", 0.6667, 0.6667, 0.1646], ["Si", 0.8333, 0.0, 0.1646], ["Si", 0.6667, 0.1667, 0.1646], ["Si", 0.8333, 0.5, 0.1646], ["Si", 0.0, 0.8333, 0.1646], ["Si", 0.0, 0.3333, 0.1646], ["C", 1.0, 0.5, 0.1782], ["C", 0.1667, 0.8333, 0.1782], ["C", 0.0, 0.0, 0.1782], ["C", 0.1667, 0.3333, 0.1782], ["C", 0.3333, 0.6667, 0.1782], ["C", 0.3333, 0.1667, 0.1782], ["C", 0.5, 0.5, 0.1782], ["C", 0.6667, 0.8333, 0.1782], ["C", 0.5, 1.0, 0.1782], ["C", 0.6667, 0.3333, 0.1782], ["C", 0.8333, 0.6667, 0.1782], ["C", 0.8333, 0.1667, 0.1782], ["Si", 1.0, 0.5, 0.2194], ["Si", 0.1667, 0.8333, 0.2194], ["Si", 0.0, 0.0, 0.2194], ["Si", 0.1667, 0.3333, 0.2194], ["Si", 0.3333, 0.6667, 0.2194], ["Si", 0.3333, 0.1667, 0.2194], ["Si", 0.5, 0.5, 0.2194], ["Si", 0.6667, 0.8333, 0.2194], ["Si", 0.5, 1.0, 0.2194], ["Si", 0.6667, 0.3333, 0.2194], ["Si", 0.8333, 0.6667, 0.2194], ["Si", 0.8333, 0.1667, 0.2194], ["C", 0.1667, 0.6667, 0.2332], ["C", 0.3333, 0.0, 0.2332], ["C", 0.1667, 0.1667, 0.2332], ["C", 0.3333, 0.5, 0.2332], ["C", 0.5, 0.8333, 0.2332], ["C", 0.5, 0.3333, 0.2332], ["C", 0.6667, 0.6667, 0.2332], ["C", 0.8333, 0.0, 0.2332], ["C", 0.6667, 0.1667, 0.2332], ["C", 0.8333, 0.5, 0.2332], ["C", 0.0, 0.8333, 0.2332], ["C", 0.0, 0.3333, 0.2332], ["H", 0.1667, 0.6667, 0.2565], ["H", 0.3333, 0.0, 0.2565], ["H", 0.1667, 0.1667, 0.2565], ["H", 0.3333, 0.5, 0.2565], ["H", 0.5, 0.8333, 0.2565], ["H", 0.5, 0.3333, 0.2565], ["H", 0.6667, 0.6667, 0.2565], ["H", 0.8333, 0.0, 0.2565], ["H", 0.6667, 0.1667, 0.2565], ["H", 0.8333, 0.5, 0.2565], ["H", 0.0, 0.8333, 0.2565], ["H", 0.0, 0.3333, 0.2565], ["O", 0.1087, 0.2213, 0.8093], ["Nb", 0.202, 0.6512, 0.6617], ["O", 0.4442, 0.1002, 0.7444], ["O", 0.3367, 0.0145, 0.9123], ["O", 0.1723, 0.34, 0.6313], ["O", 0.429, 0.6651, 0.7963], ["O", 0.4411, 0.4069, 0.7987], ["Nb", 0.8007, 0.837, 0.6571], ["O", 0.2205, 0.5094, 0.6822], ["O", 0.672, 0.3321, 0.7788], ["O", 0.8131, 0.6751, 0.6343], ["O", 0.4274, 0.3685, 0.685], ["O", 0.9978, 0.4833, 0.7497], ["O", 0.111, 0.0113, 0.8787], ["Nb", 0.3517, 0.0136, 0.6569], ["O", 0.3471, 0.5312, 0.913], ["O", 0.4587, 0.3892, 0.7437], ["Zr", 0.2909, 0.2363, 0.8231], ["Nb", 0.8314, 0.3129, 0.7646], ["O", 0.646, 0.6597, 0.6769], ["O", 0.1549, 0.3238, 0.9648], ["O", 0.6476, 0.639, 0.9171], ["Nb", 0.2156, 0.4378, 0.8828], ["O", 0.9686, 0.9733, 0.634], ["O", 0.9369, 0.3756, 0.6847], ["Nb", 0.8616, 0.7779, 0.8117], ["O", 0.8608, 0.1707, 0.9629], ["O", 0.8951, 0.8431, 0.6981], ["O", 0.1406, 0.2739, 0.7433], ["O", 0.8291, 0.6429, 0.9639], ["O", 0.1904, 0.8327, 0.6341], ["O", 0.1602, 0.815, 0.9635], ["O", 0.2123, 0.9707, 0.6895], ["O", 0.2294, 0.8107, 0.7356], ["O", 0.9778, 0.6986, 0.7963], ["Nb", 0.4657, 0.2521, 0.7686], ["O", 0.5588, 0.9097, 0.7283], ["O", 0.6861, 0.6549, 0.7978], ["O", 0.7673, 0.2736, 0.7282], ["O", 0.8892, 0.0178, 0.9099], ["Nb", 0.3158, 0.9694, 0.8249], ["O", 0.8426, 0.7976, 0.8531], ["O", 0.3667, 0.138, 0.857], ["O", 0.0964, 0.2273, 0.6864], ["Nb", 0.9301, 0.8909, 0.8895], ["Nb", 0.9917, 0.6367, 0.9359], ["O", 0.444, 0.149, 0.8073], ["Zr", 0.3419, 0.8563, 0.9345], ["Nb", 0.0602, 0.8548, 0.7165], ["O", 0.6478, 0.7117, 0.7446], ["Nb", 0.4172, 0.9493, 0.7179], ["O", 0.1463, 0.5698, 0.7967], ["O", 0.8945, 0.1953, 0.7791], ["O", 0.4776, 0.9902, 0.9648], ["O", 0.667, 0.8335, 0.6302], ["Nb", 0.1122, 0.6864, 0.7721], ["O", 0.3502, 0.6805, 0.9634], ["O", 0.1377, 0.5149, 0.8553], ["Nb", 0.3013, 0.6474, 0.8301], ["O", 0.0074, 0.0211, 0.9641], ["O", 0.2755, 0.8492, 0.7913], ["O", 0.9971, 0.5093, 0.9652], ["O", 0.1567, 0.6783, 0.9158], ["O", 0.1486, 0.9689, 0.8243], ["O", 0.0383, 0.507, 0.6339], ["O", 0.6478, 0.3419, 0.9646], ["O", 0.2562, 0.1595, 0.7779], ["O", 0.3308, 0.1459, 0.6329], ["O", 0.0545, 0.3197, 0.9069], ["O", 0.4878, 0.9995, 0.6322], ["Nb", 0.6437, 0.4664, 0.9342], ["O", 0.909, 0.9436, 0.7931], ["O", 0.4962, 0.8239, 0.9154], ["O", 0.2593, 0.3027, 0.8662], ["O", 0.8177, 0.4946, 0.9168], ["O", 0.869, 0.0235, 0.7402], ["Zr", 0.2844, 0.3915, 0.7124], ["O", 0.3308, 0.6713, 0.6311], ["Nb", 0.493, 0.5755, 0.7703], ["O", 0.9527, 0.6715, 0.7374], ["O", 0.3428, 0.8235, 0.6808], ["O", 0.4958, 0.4989, 0.6308], ["O", 0.3954, 0.5855, 0.853], ["O", 0.3576, 0.5584, 0.7411], ["O", 0.8684, 0.1811, 0.6337], ["Nb", 0.9, 0.4949, 0.7089], ["O", 0.7437, 0.9472, 0.6816], ["O", 0.7359, 0.4764, 0.6936], ["O", 0.9671, 0.7855, 0.9161], ["O", 0.6474, 0.8111, 0.9646], ["Nb", 0.0268, 0.3004, 0.6598], ["O", 0.0768, 0.9756, 0.745], ["O", 0.1941, 0.1809, 0.9227], ["O", 0.3467, 0.8284, 0.8468], ["Nb", 0.7299, 0.8807, 0.7208], ["O", 0.4903, 0.0939, 0.6873], ["Nb", 0.5121, 0.6825, 0.9349], ["O", 0.0485, 0.658, 0.6865], ["Nb", 0.5925, 0.4724, 0.663], ["O", 0.6482, 0.3579, 0.6356], ["O", 0.4986, 0.3288, 0.9109], ["Nb", 0.0506, 0.1312, 0.7714], ["O", 0.5084, 0.5038, 0.9635], ["Nb", 0.0142, 0.1759, 0.938], ["Nb", 0.3143, 0.1603, 0.8961]]}, "definitions": "The barrier for holes is the channel's valence edge less the insulator's, and that for electrons is the insulator's conduction edge less the channel's. By our own rule, the glass's valence edge passes over one filled level for every 20 anions, which in oxides usually puts it 0.2 to 0.7 eV under the highest, and with nitrogen can put it further. Its conduction edge passes over up to as many empty levels that are spread over fewer than ten atoms.", "run_times": ["r²SCAN and HSE06 on the channel's crystal (8 atoms): 8 s on 16 vCPUs (Intel Xeon).", "melt, quench and vibrations of the glass with PET-MAD, 6 runs (100 atoms): 1,898 to 2,114 s each on 4 vCPUs (AMD EPYC).", "r²SCAN relaxation of the glass in the DFT code, 6 runs (100 atoms): 199 to 458 s each on 16 vCPUs (AMD EPYC).", "levels of the glass in the DFT code, once with HSE06 and twice with dielectric-dependent PBE0, 6 runs (100 atoms): 321 to 491 s each on 16 vCPUs (AMD EPYC, Intel Xeon).", "melt and quench of the insulator on the channel with PET-MAD, 10 runs (273 atoms): 690 to 1,683 s each on 16 vCPUs (AMD EPYC, Intel Xeon).", "r²SCAN relaxation of the stack in the DFT code, 10 runs (369 atoms): 214 to 602 s each on 16 vCPUs (AMD EPYC, Intel Xeon)."]}